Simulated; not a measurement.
{"formula": "Ba2SiSe2S2", "space_group": "P2_1/m", "property": "electric field gradients and quadrupole couplings", "method": {"name": "r²SCAN+rVV10", "program": "dft", "known_error": "In our tests on 74 crystals, 83 quadrupole couplings of various elements lay typically 10% from the measured ones, and within 25% four times in five, though small ones can be far off."}, "notes": ["The gradients are for atoms at rest. Vzz is the tensor's principal value of largest size. A coupling is the size of eQVzz/h, for the isotope's tabulated quadrupole moment Q (Stone, IAEA, INDC(NDS)-0833, 2021). A site's number counts its element's sites in the structure's order.", "The remaining notes are on the crystal's structure and ground state.", "The gap in r²SCAN+rVV10 is typically 20 to 30% too narrow, by our tests."], "structure": {"cell": {"a": 6.559, "b": 6.989, "c": 9.113, "beta": 109.89}, "sites": [["Ba", "2e", 0.1688, 0.25, 0.4053], ["Ba", "2e", 0.296, 0.25, 0.9637], ["Si", "2e", 0.6958, 0.25, 0.7797], ["Se", "4f", 0.476, 0.5079, 0.7128], ["S", "2e", 0.8459, 0.25, 0.029], ["S", "2e", 0.9145, 0.25, 0.6542]], "relaxed_in": "r²SCAN+rVV10", "starting_structure": "a calculated one from the Open Quantum Materials Database"}, "values": {"sites": {"Ba1": {"Vzz_1e21_V_per_m2": 2.81, "asymmetry": 0.41, "isotope": "137Ba", "quadrupole_coupling_size_MHz": 16.0, "highest_NQR_line_MHz": 8.25}, "Ba2": {"Vzz_1e21_V_per_m2": -9.03, "asymmetry": 0.64, "isotope": "137Ba", "quadrupole_coupling_size_MHz": 51.5, "highest_NQR_line_MHz": 27.5}, "Si": {"Vzz_1e21_V_per_m2": -0.53, "asymmetry": 0.48}, "Se": {"Vzz_1e21_V_per_m2": 22.8, "asymmetry": 0.13}, "S1": {"Vzz_1e21_V_per_m2": 10.3, "asymmetry": 0.07, "Vzz_axis": "towards a neighbouring Si", "isotope": "33S", "quadrupole_coupling_size_MHz": 17.3, "highest_NQR_line_MHz": 8.65}, "S2": {"Vzz_1e21_V_per_m2": 10.5, "asymmetry": 0.43, "Vzz_axis": "towards a neighbouring Si", "isotope": "33S", "quadrupole_coupling_size_MHz": 17.6, "highest_NQR_line_MHz": 9.08}}}, "ground_state": {"method": "r²SCAN+rVV10", "program": "dft", "energy_above_hull_meV_per_atom": 37, "magnetic_order": "none"}, "notes_on_the_results": {"notes": ["By Löwdin's projections, S1's p orbital along the axis of Vzz holds 1.38 electrons, and the two across it 1.69 each on average; S2's p orbital along the axis of Vzz holds 1.37 electrons, and the two across it 1.69 each on average. These counts move charge from anions to cations, so they compare only between sites with like neighbours, and to about 0.03 electron. In our tests such counts followed large changes of a gradient, but not always those of about 10%.", "The remaining notes are on the crystal's structure and ground state.", "The crystal lies 37 meV per atom above another structure of this formula, one from OQMD in space group P2_1/m too but with its atoms arranged differently."]}, "run_times": {"this_property": ["r²SCAN+rVV10 single point with electric field gradients (14 atoms, 96 k-points): 12 s on 16 vCPUs (AMD EPYC).", "r²SCAN+rVV10 single point (14 atoms, 96 k-points): 17 s on 16 vCPUs (AMD EPYC).", "Together these used 7.7 vCPU-minutes."]}}